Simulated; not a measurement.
{"title": "Later ligand exchange, on hydroxylated hexagonal La₂O₃(0001), with 10.0 OH per nm²: first AlMe₃ monomer binds at O–H and loses Me as CH₄; and in this step the grafted group loses Me as CH₄ to another O–H", "sort": "later ligand exchange", "process": "Steps of this sort occur in a precursor's half-cycle of atomic layer deposition. These molecules and this surface are one of many combinations that were calculated for comparison, and need not be a working process.", "equation": "O–H* + O–AlMe₂* → (O)₂AlMe* + CH₄", "notation": "A star marks what is bound to the surface. The atoms before a grafted atom count the surface's hydrogens that its ligands have taken, and it may be bonded to more. Me is methyl.", "surface": "hydroxylated hexagonal La₂O₃(0001), with 10.0 OH per nm², carrying the product of O–H* + AlMe₃ → O–AlMe₂* + CH₄. Its Al atom is bonded to one O and one OH of the face's own", "molecules": ["AlMe₃, trimethylaluminium (TMA)", "CH₄, methane"], "series": [{"series": "on several surfaces: first AlMe₃ monomer binds at X–H and loses Me as CH₄; and in this step the grafted group loses Me as CH₄ to another X–H", "what_changes": "the surface", "here": "hydroxylated hexagonal La₂O₃(0001), with 10.0 OH per nm²"}, {"series": "on hydroxylated hexagonal La₂O₃(0001), with 10.0 OH per nm²: first AlL₃ binds at O–H and loses L as HL; and in this step the grafted group loses L as HL to another O–H", "what_changes": "the ligand L", "here": "Me"}, {"series": "on hydroxylated hexagonal La₂O₃(0001), with 10.0 OH per nm²: first a precursor of Al binds at O–H and loses Me as CH₄; and in this step the grafted group loses Me as CH₄ to another O–H", "what_changes": "the rest of the precursor", "here": "AlMe₃ monomer"}, {"series": "on hydroxylated hexagonal La₂O₃(0001), with 10.0 OH per nm²: AlMe₃ monomer loses one Me after another, the first as it arrives from the gas", "what_changes": "the number of ligands already lost", "here": 1}], "method": {"slab": "The slab was cut from the bulk crystal, with 2 layers of five planes, of which the lowest is held. Water was split on it, at places that were sought with the learned potential PET-MAD and ranked in r²SCAN+rVV10. Its top layer is an oxyhydroxide, with one OH in twelve buried. Its back is bare and relaxed. The cell has r²SCAN+rVV10's own lattice constants. The ending has many forms. This is the lowest that a search found in this cell, and an adsorbate may bring about a lower one. For this record DFT relaxed all but the 45 held atoms of the slab's 116 (AlLa₃₆C₂H₁₇O₆₀), in a periodic cell of 11.79 by 11.79 Å at 120° (1.20 nm²) that is 27.5 Å high.", "dft": "Plane-wave PAW DFT in our DFT code, with a cutoff of 540 eV (around which the plane waves fade out), the Γ point alone, Gaussian smearing of 0.01 eV and a dipole correction. Each gas is one molecule in a box, at the same cutoff. Structures were converged on r²SCAN+rVV10's own forces, to 0.03 eV/Å unless a doubt says otherwise, by our optimiser, in which a learned potential only chooses the next point. Each energy is then a single point with a search for lower electronic states, magnetic ones included. The values in HSE06-D3(BJ), rev-vdW-DF2, RPBE and ωB97M-V are such single points on r²SCAN+rVV10's structures, and not those methods' own minima or saddles. RPBE has no dispersion term, so can put a state that dispersion binds, as it does a large adsorbed molecule, far too high.", "search": "Paths were searched with the potential PET-MAD (PET-MAD-S 1.6, learned from r²SCAN without spin), with D3(BJ) added. From 18 choices of reacting atoms it relaxed 192 poses with the bonds half made, tried to climb from 32 of them to saddles, and drove the bonds from 20 other starts, and found 46 paths, repeats included. The choices were of these sorts: at an OH bonded to one Al and two La, with that group's own hydrogen; at an OH bonded to three La, with that group's own hydrogen; at an OH bonded to two La, with that group's own hydrogen; at an OH bonded to one Al and two La, with the proton of a neighbour, an OH bonded to two La; at an OH bonded to three La, with the proton of a neighbour, an OH bonded to three La; at an OH bonded to one Al and two La, with the proton of a neighbour, an OH bonded to three La. A second learned potential made 172 further searches for saddles. The path that is given began as the second potential's proposal. 6 of the lowest paths were then tried in DFT. The record gives one that runs downhill from the gas if there is one, and otherwise the lowest, preferring those without side reactions. Each saddle has a negative curvature in DFT, and was followed down on both sides. A lower path, or another reaction altogether, may exist.", "zero_point_terms": "They are harmonic, from the vibrations of 20 atoms at and around the reacting bonds, with all the others held. Each is for r²SCAN+rVV10's own states, and needn't suit a method whose value is between others.", "warnings": "The optimiser's points go through the program's interface for dynamics, which can warn of a trajectory's energy whenever the search jumps to an unrelated structure. A real change of electronic state at a given structure shows against its single point, and is then listed as a doubt."}, "known_errors": ["This sort of step missed our check against measurements. Against 4 measured apparent activation energies, of silanes with silica's OH and of water with Al–CH₃, with zero-point terms added, r²SCAN+rVV10 was off by 0.27 eV on average (31% of their mean size), and too low in 2. On the same structures the error was 0.26 eV (30%) in HSE06-D3(BJ), 0.28 eV (33%) in rev-vdW-DF2, 0.48 eV (56%) in RPBE. Of 5 differences over 0.3 eV between those cases, r²SCAN+rVV10 had the right sign in 3, and was off by 0.45 eV (55%) on average. One reference was measured in supercritical CO₂, and one is our slope through two measured rates. No barrier of a metal precursor, or on a nitride, was checked. As a rough test of energies, one molecule's ligand exchanges in r²SCAN+rVV10 released this share of a whole cycle's measured heat, which includes the film's condensation: 72% for Al₂O₃.", "In 97 random steps of this kind, searched with one potential, a second search with twice the tries found a path more than 0.1 eV lower, or one with no barrier, in 16, where barriers averaged 0.9 eV. Three slower ones hadn't ended, and neither search can find a mechanism that wasn't among its routes.", "On our structures, mostly of non-metals, VASP's single points repeated 133 of r²SCAN+rVV10's barriers to 0.008 eV on average (1% of their mean size), and 159 reaction energies to 0.012 eV (1%). A finer k-mesh moved such values by under 0.01 eV on average (under 1%), and by 0.17 eV at most.", "Energies are electronic ones, extrapolated to no smearing, with no zero-point, thermal or entropy terms and no spin–orbit coupling. They hold for this slab and coverage, and the slab's size wasn't varied for this case."], "doubts": ["Some of these results are doubtful; see the notes after them."], "reacting_bonds": {"site_and_mechanism": "at an OH bonded to three La, with the proton of a neighbour, an OH bonded to three La", "bonds_to_form": ["H105–C113", "Al108–O90"], "bonds_to_break": ["O102–H105", "Al108–C113"], "pairs_that_the_search_drew_together": ["H99–O102"], "bonds_free_to_break_or_stay": ["O90–H99"]}, "outcome": "One saddle was found on the path.", "values": [{"quantity": "barrier", "definition": "The energy of the saddle less that of the surface before the step.", "eV": {"r²SCAN+rVV10": 1.16, "HSE06-D3(BJ)": 1.18, "rev-vdW-DF2": 1.15, "RPBE": 1.36, "ωB97M-V": 1.27}, "agreement": "The slab's 4 methods with dispersion span 0.12 eV, or 10% of r²SCAN+rVV10's value.", "zero_point_term_to_add_eV": {"r²SCAN+rVV10": -0.01}}, {"quantity": "reverse barrier", "definition": "The energy of the saddle less that of the path's end.", "eV": {"r²SCAN+rVV10": 1.34, "HSE06-D3(BJ)": 1.25, "rev-vdW-DF2": 1.43, "RPBE": 1.68, "ωB97M-V": 1.2}, "agreement": "The slab's 4 methods with dispersion span 0.23 eV, or 17% of r²SCAN+rVV10's value.", "zero_point_term_to_add_eV": {"r²SCAN+rVV10": -0.04}}, {"quantity": "reaction energy", "definition": "The energy of the products apart less that of the surface before the step. It's negative where the step releases energy. The surface after was relaxed from this path's end, and may not be in its lowest form.", "eV": {"r²SCAN+rVV10": 0.04, "HSE06-D3(BJ)": 0.18, "rev-vdW-DF2": -0.12, "RPBE": -0.58, "ωB97M-V": 0.29}, "agreement": "The slab's 4 methods with dispersion disagree on the sign, and span 0.41 eV. RPBE, without dispersion, has the opposite sign to r²SCAN+rVV10.", "zero_point_term_to_add_eV": {"r²SCAN+rVV10": -0.01}}, {"quantity": "reaction energy to the lowest product found", "definition": "The same equation's energy, to the lowest product of a separate search over sites and conformers, which a learned potential proposed and DFT relaxed. No path to that product was calculated. This case's series take this value. Its route or site, before it relaxed: at an OH bonded to three La, with that group's own hydrogen. In it O100 is bonded to Al108, La79, La74 and La77; Al108 is bonded to O86, O100, O93 and C109.", "eV": {"r²SCAN+rVV10": -0.42, "HSE06-D3(BJ)": -0.36, "rev-vdW-DF2": -0.55, "RPBE": -1.18, "ωB97M-V": -0.3}, "agreement": "The slab's 4 methods with dispersion agree on the sign, and span 0.25 eV, or 60% of r²SCAN+rVV10's value. RPBE, without dispersion, has the same sign as r²SCAN+rVV10."}, {"quantity": "reaction energy before anything leaves", "definition": "The energy of the path's end less that of the surface before the step.", "eV": {"r²SCAN+rVV10": -0.18, "HSE06-D3(BJ)": -0.08, "rev-vdW-DF2": -0.27, "RPBE": -0.32, "ωB97M-V": 0.06}, "agreement": "The slab's 4 methods with dispersion disagree on the sign, and span 0.33 eV, or 183% of r²SCAN+rVV10's value. RPBE, without dispersion, has the same sign as r²SCAN+rVV10.", "zero_point_term_to_add_eV": {"r²SCAN+rVV10": 0.04}}, {"quantity": "desorption energy of what leaves", "definition": "The energy of the products apart less that of the path's end. It includes the surface's relaxation afterwards, and no barrier to it was searched for.", "eV": {"r²SCAN+rVV10": 0.22, "HSE06-D3(BJ)": 0.26, "rev-vdW-DF2": 0.15, "RPBE": -0.26, "ωB97M-V": 0.23}, "agreement": "The slab's 4 methods with dispersion agree on the sign, and span 0.11 eV, or 50% of r²SCAN+rVV10's value. RPBE, without dispersion, has the opposite sign to r²SCAN+rVV10.", "zero_point_term_to_add_eV": {"r²SCAN+rVV10": -0.05}}], "rate_constants": {"about": "log₁₀ of rates in s⁻¹ over one saddle at one site, by harmonic transition-state theory. Each takes its method's energies, and r²SCAN+rVV10's quantum vibrations of the atoms that the zero-point terms cover, with those under 50 cm⁻¹ raised to that. The spread is that of the methods with dispersion. It isn't the whole error, since tunnelling, other paths, anharmonic motion and the other atoms' entropy are left out. None is given where a barrier is too low for the theory, or from a molecule that the method binds by under 3kT. They haven't been checked against measurements, and aren't rates of growth or etching.", "tables": [{"of": "From the surface before the step over the saddle.", "rates": [{"celsius": 100, "log10_per_second": {"r²SCAN+rVV10": -3.2, "HSE06-D3(BJ)": -3.4, "rev-vdW-DF2": -3.1, "RPBE": -5.9, "ωB97M-V": -4.6}, "spread_in_decades": 1.5}, {"celsius": 200, "log10_per_second": {"r²SCAN+rVV10": 0.0, "HSE06-D3(BJ)": -0.1, "rev-vdW-DF2": 0.1, "RPBE": -2.1, "ωB97M-V": -1.0}, "spread_in_decades": 1.1}, {"celsius": 300, "log10_per_second": {"r²SCAN+rVV10": 2.2, "HSE06-D3(BJ)": 2.0, "rev-vdW-DF2": 2.2, "RPBE": 0.4, "ωB97M-V": 1.3}, "spread_in_decades": 0.9}, {"celsius": 400, "log10_per_second": {"r²SCAN+rVV10": 3.6, "HSE06-D3(BJ)": 3.5, "rev-vdW-DF2": 3.7, "RPBE": 2.2, "ωB97M-V": 2.9}, "spread_in_decades": 0.8}]}, {"of": "Backwards from the path's end over the saddle. The molecule can desorb instead, so this doesn't rank gases by how readily they react.", "rates": [{"celsius": 100, "log10_per_second": {"r²SCAN+rVV10": -6.1, "HSE06-D3(BJ)": -4.9, "rev-vdW-DF2": -7.3, "RPBE": null, "ωB97M-V": -4.2}, "spread_in_decades": 3.1}, {"celsius": 200, "log10_per_second": {"r²SCAN+rVV10": -2.4, "HSE06-D3(BJ)": -1.5, "rev-vdW-DF2": null, "RPBE": null, "ωB97M-V": -1.0}}, {"celsius": 300, "log10_per_second": {"r²SCAN+rVV10": 0.0, "HSE06-D3(BJ)": 0.8, "rev-vdW-DF2": null, "RPBE": null, "ωB97M-V": 1.2}}, {"celsius": 400, "log10_per_second": {"r²SCAN+rVV10": null, "HSE06-D3(BJ)": 2.4, "rev-vdW-DF2": null, "RPBE": null, "ωB97M-V": 2.7}}]}]}, "states": {"about": "All of these are r²SCAN+rVV10's, unless a key names another method. An atom's number is its place in the cell, and a bonded neighbour is any atom within about 1.3 times the sum of the covalent radii, which at a saddle can be a mere contact. Energies count from the surface before the step, with any arriving gas far away. An imaginary wavenumber is from DFT's curvature along a direction that the optimiser's model gave, so its size is a lower limit. Stiff vibrations are the harmonic ones above 1300 cm⁻¹, of the atoms around the reacting bonds alone. A slab's gap and edges are those of the whole thin slab at its k-points, surface states and underside included, so they aren't the material's own. Where a molecule has no bound empty level, its LUMO is a state of its box. The dipole is the whole cell's, and is positive where its positive end is on top.", "in_order": [{"state": "the surface before the step", "is": "a minimum", "energy_eV": 0.0, "lengths_Å": {"H105–C113": 2.53, "Al108–O90": 3.71, "O102–H105": 0.96, "Al108–C113": 2.0, "H99–O102": 2.69, "O90–H99": 0.96}, "bonded_neighbours_Å": {"O90": "H99 0.96, La78 2.46, La73 2.53, La81 2.63", "H99": "O90 0.96", "O102": "H105 0.96, La76 2.43, La73 2.52, La81 2.90", "H105": "O102 0.96", "Al108": "O86 1.77, O93 1.83, C109 1.99, C113 2.00", "C113": "H114 1.10, H115 1.10, H116 1.10, Al108 2.00"}, "bader_charges_e": {"O90": -1.3, "H99": 0.55, "O102": -1.32, "H105": 0.56, "Al108": 2.47, "C113": -0.69}, "gap_eV": {"r²SCAN+rVV10": 3.96, "HSE06-D3(BJ)": 4.64}, "band_edges_from_the_vacuum_eV": {"r²SCAN+rVV10": {"highest_filled": -5.17, "lowest_empty": -1.21}, "HSE06-D3(BJ)": {"highest_filled": -5.81, "lowest_empty": -1.16}}, "dipole_e_Å": 0.32}, {"state": "the path's start", "is": "a minimum", "energy_eV": 0.02, "lengths_Å": {"H105–C113": 2.65, "Al108–O90": 3.46, "O102–H105": 0.96, "Al108–C113": 2.0, "H99–O102": 2.8, "O90–H99": 0.96}, "other_bonds_since_the_reactants": "La75–O101 formed, and La81–O102 parted"}, {"state": "the saddle", "is": "a saddle", "energy_eV": 1.16, "lengths_Å": {"H105–C113": 1.9, "Al108–O90": 1.85, "O102–H105": 0.99, "Al108–C113": 2.77, "H99–O102": 1.89, "O90–H99": 0.97}, "angles_deg": {"O102–H105–C113": 162, "Al108–C113–H105": 88, "C113–Al108–O90": 85, "H99–O90–Al108": 116}, "imaginary_wavenumber_per_cm": 132, "bonded_neighbours_Å": {"O90": "H99 0.97, Al108 1.85, La78 2.58, La81 2.72", "H99": "O90 0.97", "O102": "H105 0.99, La73 2.39, La76 2.57, La81 3.00", "H105": "O102 0.99", "Al108": "O86 1.78, O93 1.85, O90 1.85, C109 1.96", "C113": "H114 1.10, H116 1.10, H115 1.11, La81 2.85"}, "bader_charges_e": {"O90": -1.46, "H99": 0.6, "O102": -1.36, "H105": 0.57, "Al108": 2.5, "C113": -0.52}, "gap_eV": {"r²SCAN+rVV10": 3.22, "HSE06-D3(BJ)": 3.85}, "dipole_e_Å": 0.03, "other_bonds_since_the_reactants": "La75–O101 and La81–C113 formed, and La73–O90 parted"}, {"state": "the path's end", "is": "a minimum", "energy_eV": -0.18, "lengths_Å": {"H105–C113": 1.09, "Al108–O90": 1.82, "O102–H105": 2.78, "Al108–C113": 3.82, "H99–O102": 1.67, "O90–H99": 1.01}, "bonded_neighbours_Å": {"O90": "H99 1.01, Al108 1.82, La78 2.63, La81 2.74", "H99": "O90 1.01, La81 2.63", "O102": "La73 2.29, La76 2.42, La81 2.54", "H105": "C113 1.09", "Al108": "O86 1.77, O93 1.79, O90 1.82, C109 1.96", "C113": "H116 1.09, H114 1.09, H115 1.09, H105 1.09"}, "bader_charges_e": {"O90": -1.5, "H99": 0.62, "O102": -1.36, "H105": 0.01, "Al108": 2.51, "C113": -0.02}, "gap_eV": {"r²SCAN+rVV10": 4.08, "HSE06-D3(BJ)": 4.78}, "dipole_e_Å": 0.19, "other_bonds_since_the_reactants": "La75–O101 formed, and La73–O90 and La74–O88 parted"}, {"state": "the surface after the step", "is": "a minimum", "lengths_Å": {"Al108–O90": 1.82, "H99–O102": 1.66, "O90–H99": 1.01}, "stiff_vibrations_per_cm": [1447, 1449, 2899, 3006, 3068, 3076, 3278], "bonded_neighbours_Å": {"O90": "H99 1.01, Al108 1.82, La78 2.63, La81 2.73", "H99": "O90 1.01, La81 2.62", "O102": "La73 2.28, La76 2.42, La81 2.54", "Al108": "O86 1.77, O93 1.79, O90 1.82, C109 1.95"}, "bader_charges_e": {"O90": -1.5, "H99": 0.62, "O102": -1.36, "Al108": 2.51}, "gap_eV": {"r²SCAN+rVV10": 4.04, "HSE06-D3(BJ)": 4.73}, "band_edges_from_the_vacuum_eV": {"r²SCAN+rVV10": {"highest_filled": -5.23, "lowest_empty": -1.19}, "HSE06-D3(BJ)": {"highest_filled": -5.87, "lowest_empty": -1.14}}, "dipole_e_Å": 0.2, "other_bonds_since_the_reactants": "La75–O101 formed, and La73–O90 and La74–O88 parted"}, {"state": "the leaving gas", "is": "a molecule of CH₄", "lengths_Å": {"H105–C113": 1.09}, "bonded_neighbours_Å": {"H105": "C113 1.09", "C113": "H116 1.09, H105 1.09, H114 1.09, H115 1.09"}, "bader_charges_e": {"H105": 0.0, "C113": 0.02}, "homo_lumo_gap_eV": {"r²SCAN+rVV10": 9.74, "HSE06-D3(BJ)": 10.18}}]}, "structures": {"about": "Positions in Å of the reacting groups and the atoms that hold them, with the vacuum along +z. The slab is periodic in its plane, so two bonded atoms may be printed a cell apart. The minima and saddles are r²SCAN+rVV10's.", "the path's start": "La73 8.12 4.57 15.88; La76 11.76 4.64 16.19; La78 5.94 0.79 15.80; La81 9.94 1.15 15.62; O86 9.79 -0.89 16.87; O90 7.79 2.19 16.70; O93 7.23 -0.53 17.72; H99 7.93 2.08 17.65; O102 9.84 4.13 17.59; H105 9.74 3.68 18.43; Al108 8.94 -0.59 18.40; C109 8.92 -2.03 19.77; C113 9.55 1.14 19.19; H114 10.12 0.89 20.09; H115 10.24 1.74 18.58; H116 8.75 1.82 19.53", "the saddle": "La73 8.07 4.64 15.71; La76 11.69 4.63 16.26; La78 5.92 0.71 15.84; La81 10.06 1.19 15.66; O86 9.61 -0.87 16.83; O90 7.92 1.42 17.31; O93 7.01 -0.88 17.60; H99 8.30 2.27 17.60; O102 9.55 3.65 17.30; H105 9.95 2.92 17.84; Al108 8.61 -0.11 18.10; C109 8.80 -0.42 20.02; C113 10.94 1.38 18.37; H114 11.29 0.36 18.54; H115 11.83 1.93 18.00; H116 10.75 1.80 19.37", "the path's end": "La73 8.13 4.56 15.72; La76 11.64 4.56 16.34; La78 5.92 0.72 15.82; La81 10.00 1.25 15.64; O86 9.61 -0.71 17.03; O90 7.90 1.47 17.39; O93 6.92 -0.93 17.65; H99 8.47 2.29 17.50; O102 9.63 3.38 16.97; H105 11.34 2.05 18.72; Al108 8.41 -0.09 18.17; C109 8.76 -0.06 20.09; C113 11.87 1.20 19.14; H114 11.53 0.28 18.66; H115 12.94 1.32 18.99; H116 11.66 1.14 20.21"}, "notes_on_the_results": {"doubts": ["By the path's start, La75–O101 formed too. The equation doesn't show that, and the energies include it.", "The step draws O86 and O90, which are to hold Al108, from 4.0 to 2.8 Å apart. Its energies include any strain of that, and may be far lower at a closer pair."]}, "run_times": ["search for the lowest product with the learned potential PET-MAD and D3(BJ), 2 runs (116 to 121 atoms): 549 s each on 16 vCPUs (AMD EPYC).", "first guesses at the step's saddles with the learned potential PET-MAD and D3(BJ), 2 runs (116 to 121 atoms): 441 to 579 s each on 16 vCPUs (AMD EPYC).", "relaxations with a learned potential, and not DFT, 2 runs (111 to 116 atoms): 10 to 60 s each on one shared H100.", "checks of the proposed structures with the learned potential PET-MAD and D3(BJ), 3 runs (116 to 121 atoms): 72 to 273 s each on 8 vCPUs (AMD EPYC).", "r²SCAN+rVV10 relaxation in our DFT code, with the learned potential PET-MAD choosing the steps, 12 runs (108 to 116 atoms): 57 to 185 s each on 16 vCPUs (AMD EPYC, Intel Xeon).", "r²SCAN+rVV10 single point in our DFT code, with a search for lower electronic states, 16 runs (108 to 116 atoms): 67 to 290 s each on 16 vCPUs (AMD EPYC, Intel Xeon, Intel Xeon Platinum 8488C).", "r²SCAN+rVV10 relaxation of a molecule in our DFT code, with the learned potential PET-MAD choosing the steps, 3 runs (5 to 13 atoms): 12 to 27 s each on 8 vCPUs (AMD EPYC).", "r²SCAN+rVV10 single point of a molecule in our DFT code, with a search for lower electronic states, 3 runs (5 to 13 atoms): 16 to 34 s each on 8 vCPUs (AMD EPYC).", "search for the step's paths with the learned potential PET-MAD and D3(BJ) (116 atoms): 3,365 s on 16 vCPUs (AMD EPYC).", "searches for saddles and their ends with a learned potential, and not DFT, 3 runs (116 atoms): 26 to 171 s each on one shared H100.", "turning groups about their bonds, with no energies: 2 s on 4 vCPUs (Intel Xeon).", "r²SCAN+rVV10 search for saddles and their ends in our DFT code, with the learned potential PET-MAD choosing the steps (116 atoms): 4,714 s on 16 vCPUs (Intel Xeon).", "rev-vdW-DF2 single point in our DFT code, with a search for lower electronic states, 2 runs (111 to 116 atoms): 62 to 200 s each on 16 vCPUs (AMD EPYC, Intel Xeon).", "RPBE single point in our DFT code, with a search for lower electronic states, 2 runs (111 to 116 atoms): 65 to 93 s each on 16 vCPUs (AMD EPYC, Intel Xeon).", "HSE06-D3(BJ) single point in our DFT code, with a search for lower electronic states (111 atoms): 17 s on one H100.", "ωB97M-V single point in our DFT code, with a search for lower electronic states (111 atoms): 40 s on one H100.", "rev-vdW-DF2 single point of a molecule in our DFT code, with a search for lower electronic states (5 atoms): 19 s on 8 vCPUs (AMD EPYC).", "RPBE single point of a molecule in our DFT code, with a search for lower electronic states (5 atoms): 10 s on 8 vCPUs (AMD EPYC).", "HSE06-D3(BJ) single point of a molecule in our DFT code, with a search for lower electronic states (5 atoms): 17 s on 8 vCPUs (AMD EPYC).", "ωB97M-V single point of a molecule in our DFT code, with a search for lower electronic states (5 atoms): 50 s on 8 vCPUs (AMD EPYC).", "HSE06-D3(BJ) single point in our DFT code, with a search for lower electronic states (116 atoms): 526 s on 16 vCPUs (Intel Xeon).", "ωB97M-V single point in our DFT code, with a search for lower electronic states (116 atoms): 1,172 s on 16 vCPUs (AMD EPYC).", "rev-vdW-DF2 single points on 3 structures in our DFT code, with a search for lower electronic states (116 atoms): 512 s on 16 vCPUs (Intel Xeon).", "RPBE single points on 3 structures in our DFT code, with a search for lower electronic states (116 atoms): 531 s on 16 vCPUs (Intel Xeon).", "HSE06-D3(BJ) single points on 3 structures in our DFT code, with a search for lower electronic states (116 atoms): 52 s on one H100.", "ωB97M-V single points on 3 structures in our DFT code, with a search for lower electronic states (116 atoms): 113 s on one H100.", "r²SCAN+rVV10 force constants by finite differences in our DFT code, 4 runs (111 to 116 atoms): 679 to 2,159 s each on 16 vCPUs (AMD EPYC, Intel Xeon).", "r²SCAN+rVV10 force constants by finite differences in our DFT code (5 atoms): 90 s on 8 vCPUs (AMD EPYC)."]}